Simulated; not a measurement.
{"formula": "Ag2CdGeS4", "space_group": "Pna2_1", "property": "shifts of the vibrations at Γ with pressure", "method": {"name": "harmonic modes at Γ, from force constants by perturbation theory in r²SCAN, in cells with 2% less and more volume, with the shape and atoms relaxed", "program": "The DFT code, with our own scripts for the modes and their slopes", "known_error": "In our tests on 14 insulators without moments, half of 62 measured slopes, all under 10 cm⁻¹ per GPa, were met within 0.4, and nine in ten within 1.1."}, "notes": ["A Grüneisen parameter is −d ln ν/d ln V, and a slope is that times the frequency over the bulk modulus, both at zero pressure and 0 K.", "Under 50 cm⁻¹ neither a Grüneisen parameter nor a slope counts as a value, since a small error in the forces can change them much.", "In our tests, two codes' Grüneisen parameters differed by up to 0.15 for lines above 170 cm⁻¹, and mostly by up to 0.4 for those from 90 to 150, and none under 90 was compared. For a line near 90 cm⁻¹ that pressure softens fast, they were −5.9 and −4.4.", "Polar modes are taken at their transverse frequencies.", "The remaining notes are on the crystal's structure and ground state.", "r²SCAN puts Cu's and Ag's filled d levels too high, so such a compound's gap is typically 0.6 to 1.1 eV too narrow, and can close."], "structure": {"cell": {"a": 13.821, "b": 8.041, "c": 6.639}, "sites": [["Ag", "4a", 0.0758, 0.2413, 0], ["Ag", "4a", 0.1604, 0.9995, 0.482], ["Cd", "4a", 0.1583, 0.4877, 0.4908], ["Ge", "4a", 0.0902, 0.7424, 0.9971], ["S", "4a", 0.0606, 0.2417, 0.615], ["S", "4a", 0.092, 0.7455, 0.6621], ["S", "4a", 0.164, 0.5132, 0.1074], ["S", "4a", 0.1648, 0.973, 0.1041]], "relaxed_in": "r²SCAN", "starting_structure": "a calculated one from the Materials Project"}, "values": {"highest_mode_slope_cm-1_per_GPa": 6.7, "highest_mode_gruneisen_parameter": 0.99, "least_gruneisen_parameter_of_modes_from_50_cm-1": 0.1, "modes": [{"frequency_cm-1": 27, "symmetry": "B1", "allowed_in": "Raman and infrared", "gruneisen_parameter": null, "slope_cm-1_per_GPa": null, "kinetic_energy_and_motion": "Ag 62%, S 18%"}, {"frequency_cm-1": 28, "symmetry": "A1", "allowed_in": "Raman and infrared", "gruneisen_parameter": null, "slope_cm-1_per_GPa": null, "kinetic_energy_and_motion": "Ag 78%"}, {"frequency_cm-1": 29, "symmetry": "A2", "allowed_in": "Raman", "gruneisen_parameter": null, "slope_cm-1_per_GPa": null, "kinetic_energy_and_motion": "Ag 73%, S 16%"}, {"frequency_cm-1": 31, "symmetry": "A2", "allowed_in": "Raman", "gruneisen_parameter": null, "slope_cm-1_per_GPa": null, "kinetic_energy_and_motion": "Ag 73%"}, {"frequency_cm-1": 31, "symmetry": "B2", "allowed_in": "Raman and infrared", "gruneisen_parameter": null, "slope_cm-1_per_GPa": null, "kinetic_energy_and_motion": "Ag 82%"}, {"frequency_cm-1": 34, "symmetry": "B1", "allowed_in": "Raman and infrared", "gruneisen_parameter": null, "slope_cm-1_per_GPa": null, "kinetic_energy_and_motion": "Ag 82%"}, {"frequency_cm-1": 34, "symmetry": "A1", "allowed_in": "Raman and infrared", "gruneisen_parameter": null, "slope_cm-1_per_GPa": null, "kinetic_energy_and_motion": "Ag 76%"}, {"frequency_cm-1": 36, "symmetry": "B2", "allowed_in": "Raman and infrared", "gruneisen_parameter": null, "slope_cm-1_per_GPa": null, "kinetic_energy_and_motion": "Ag 82%"}, {"frequency_cm-1": 36, "symmetry": "A2", "allowed_in": "Raman", "gruneisen_parameter": null, "slope_cm-1_per_GPa": null, "kinetic_energy_and_motion": "Ag 50%, Cd 31%, S 15%"}, {"frequency_cm-1": 37, "symmetry": "A1", "allowed_in": "Raman and infrared", "gruneisen_parameter": null, "slope_cm-1_per_GPa": null, "kinetic_energy_and_motion": "Ag 64%, Cd 22%"}, {"frequency_cm-1": 38, "symmetry": "B2", "allowed_in": "Raman and infrared", "gruneisen_parameter": null, "slope_cm-1_per_GPa": null, "kinetic_energy_and_motion": "Ag 45%, Cd 31%, S 16%"}, {"frequency_cm-1": 39, "symmetry": "A2", "allowed_in": "Raman", "gruneisen_parameter": null, "slope_cm-1_per_GPa": null, "kinetic_energy_and_motion": "Ag 76%"}, {"frequency_cm-1": 43, "symmetry": "A1", "allowed_in": "Raman and infrared", "gruneisen_parameter": null, "slope_cm-1_per_GPa": null, "kinetic_energy_and_motion": "Ag 45%, Cd 36%"}, {"frequency_cm-1": 44, "symmetry": "B1", "allowed_in": "Raman and infrared", "gruneisen_parameter": null, "slope_cm-1_per_GPa": null, "kinetic_energy_and_motion": "Ag 54%, Cd 32%"}, {"frequency_cm-1": 47, "symmetry": "B1", "allowed_in": "Raman and infrared", "gruneisen_parameter": null, "slope_cm-1_per_GPa": null, "kinetic_energy_and_motion": "Ag 58%, Cd 32%"}, {"frequency_cm-1": 48, "symmetry": "A1", "allowed_in": "Raman and infrared", "gruneisen_parameter": null, "slope_cm-1_per_GPa": null, "kinetic_energy_and_motion": "Ag 62%, Cd 25%"}, {"frequency_cm-1": 52, "symmetry": "A2", "allowed_in": "Raman", "gruneisen_parameter": 0.5, "slope_cm-1_per_GPa": 0.4, "kinetic_energy_and_motion": "Ag 66%, Cd 24%"}, {"frequency_cm-1": 53, "symmetry": "B2", "allowed_in": "Raman and infrared", "gruneisen_parameter": 0.5, "slope_cm-1_per_GPa": 0.5, "kinetic_energy_and_motion": "Ag 77%"}, {"frequency_cm-1": 58, "symmetry": "B2", "allowed_in": "Raman and infrared", "gruneisen_parameter": 0.4, "slope_cm-1_per_GPa": 0.4, "kinetic_energy_and_motion": "Ag 75%"}, {"frequency_cm-1": 59, "symmetry": "B1", "allowed_in": "Raman and infrared", "gruneisen_parameter": 0.1, "slope_cm-1_per_GPa": 0.1, "kinetic_energy_and_motion": "Ag 78%"}, {"frequency_cm-1": 62, "symmetry": "B1", "allowed_in": "Raman and infrared", "gruneisen_parameter": 0.5, "slope_cm-1_per_GPa": 0.5, "kinetic_energy_and_motion": "Ag 76%"}, {"frequency_cm-1": 65, "symmetry": "A2", "allowed_in": "Raman", "gruneisen_parameter": 0.8, "slope_cm-1_per_GPa": 0.8, "kinetic_energy_and_motion": "Ag 63%, Cd 18%"}, {"frequency_cm-1": 67, "symmetry": "A1", "allowed_in": "Raman and infrared", "gruneisen_parameter": 1.0, "slope_cm-1_per_GPa": 1.1, "kinetic_energy_and_motion": "Ag 55%, Cd 23%"}, {"frequency_cm-1": 70, "symmetry": "A2", "allowed_in": "Raman", "gruneisen_parameter": 1.2, "slope_cm-1_per_GPa": 1.4, "kinetic_energy_and_motion": "Ag 48%, Cd 35%"}, {"frequency_cm-1": 71, "symmetry": "B1", "allowed_in": "Raman and infrared", "gruneisen_parameter": 0.3, "slope_cm-1_per_GPa": 0.4, "kinetic_energy_and_motion": "Cd 70%"}, {"frequency_cm-1": 71, "symmetry": "B2", "allowed_in": "Raman and infrared", "gruneisen_parameter": 0.5, "slope_cm-1_per_GPa": 0.6, "kinetic_energy_and_motion": "Cd 47%, Ag 32%"}, {"frequency_cm-1": 74, "symmetry": "A1", "allowed_in": "Raman and infrared", "gruneisen_parameter": 0.9, "slope_cm-1_per_GPa": 1.1, "kinetic_energy_and_motion": "Ag 46%, Cd 35%"}, {"frequency_cm-1": 75, "symmetry": "A2", "allowed_in": "Raman", "gruneisen_parameter": 0.6, "slope_cm-1_per_GPa": 0.7, "kinetic_energy_and_motion": "Ag 48%, Cd 31%"}, {"frequency_cm-1": 76, "symmetry": "B2", "allowed_in": "Raman and infrared", "gruneisen_parameter": 1.0, "slope_cm-1_per_GPa": 1.3, "kinetic_energy_and_motion": "Ag 42%, Cd 40%"}, {"frequency_cm-1": 77, "symmetry": "A1", "allowed_in": "Raman and infrared", "gruneisen_parameter": 0.6, "slope_cm-1_per_GPa": 0.8, "kinetic_energy_and_motion": "Cd 45%, Ag 34%"}, {"frequency_cm-1": 89, "symmetry": "A2", "allowed_in": "Raman", "gruneisen_parameter": 0.8, "slope_cm-1_per_GPa": 1.3, "kinetic_energy_and_motion": "Cd 75%"}, {"frequency_cm-1": 93, "symmetry": "B2", "allowed_in": "Raman and infrared", "gruneisen_parameter": 1.4, "slope_cm-1_per_GPa": 2.3, "kinetic_energy_and_motion": "Cd 48%, Ag 37%"}, {"frequency_cm-1": 95, "symmetry": "B1", "allowed_in": "Raman and infrared", "gruneisen_parameter": 1.3, "slope_cm-1_per_GPa": 2.2, "kinetic_energy_and_motion": "Ag 53%, Cd 43%"}, {"frequency_cm-1": 118, "symmetry": "B2", "allowed_in": "Raman and infrared", "gruneisen_parameter": 2.3, "slope_cm-1_per_GPa": 4.6, "kinetic_energy_and_motion": "Ge 33%, Ag 30%, S 26%"}, {"frequency_cm-1": 120, "symmetry": "B1", "allowed_in": "Raman and infrared", "gruneisen_parameter": 2.0, "slope_cm-1_per_GPa": 4.2, "kinetic_energy_and_motion": "Ge 39%, Ag 30%, S 27%"}, {"frequency_cm-1": 122, "symmetry": "A2", "allowed_in": "Raman", "gruneisen_parameter": 1.9, "slope_cm-1_per_GPa": 4.0, "kinetic_energy_and_motion": "Ge 47%, S 31%, Ag 20%; shifts GeS₄ groups"}, {"frequency_cm-1": 131, "symmetry": "A1", "allowed_in": "Raman and infrared", "gruneisen_parameter": 1.8, "slope_cm-1_per_GPa": 4.1, "kinetic_energy_and_motion": "Ge 40%, S 27%, Ag 25%"}, {"frequency_cm-1": 134, "symmetry": "B1", "allowed_in": "Raman and infrared", "gruneisen_parameter": 1.7, "slope_cm-1_per_GPa": 3.9, "kinetic_energy_and_motion": "S 33%, Ge 30%, Cd 24%"}, {"frequency_cm-1": 135, "symmetry": "B2", "allowed_in": "Raman and infrared", "gruneisen_parameter": 1.1, "slope_cm-1_per_GPa": 2.5, "kinetic_energy_and_motion": "Ge 53%, S 32%; shifts GeS₄ groups"}, {"frequency_cm-1": 137, "symmetry": "A2", "allowed_in": "Raman", "gruneisen_parameter": 1.1, "slope_cm-1_per_GPa": 2.7, "kinetic_energy_and_motion": "Ge 45%, S 27%, Ag 17%"}, {"frequency_cm-1": 137, "symmetry": "A1", "allowed_in": "Raman and infrared", "gruneisen_parameter": 1.5, "slope_cm-1_per_GPa": 3.4, "kinetic_energy_and_motion": "Ge 38%, S 25%, Ag 21%"}, {"frequency_cm-1": 146, "symmetry": "A2", "allowed_in": "Raman", "gruneisen_parameter": 1.6, "slope_cm-1_per_GPa": 4.0, "kinetic_energy_and_motion": "Ge 39%, S 23%, Ag 22%"}, {"frequency_cm-1": 150, "symmetry": "A1", "allowed_in": "Raman and infrared", "gruneisen_parameter": 1.6, "slope_cm-1_per_GPa": 4.1, "kinetic_energy_and_motion": "Ge 40%, S 23%, Ag 19%"}, {"frequency_cm-1": 150, "symmetry": "B2", "allowed_in": "Raman and infrared", "gruneisen_parameter": 1.4, "slope_cm-1_per_GPa": 3.5, "kinetic_energy_and_motion": "Ge 43%, S 23%, Ag 19%"}, {"frequency_cm-1": 155, "symmetry": "B1", "allowed_in": "Raman and infrared", "gruneisen_parameter": 1.2, "slope_cm-1_per_GPa": 3.3, "kinetic_energy_and_motion": "Ge 46%, S 25%, Ag 17%"}, {"frequency_cm-1": 188, "symmetry": "A1", "allowed_in": "Raman and infrared", "gruneisen_parameter": 2.11, "slope_cm-1_per_GPa": 6.8, "kinetic_energy_and_motion": "S 88%; turns GeS₄ groups"}, {"frequency_cm-1": 194, "symmetry": "A2", "allowed_in": "Raman", "gruneisen_parameter": 2.04, "slope_cm-1_per_GPa": 6.8, "kinetic_energy_and_motion": "S 91%; turns GeS₄ groups"}, {"frequency_cm-1": 200, "symmetry": "B2", "allowed_in": "Raman and infrared", "gruneisen_parameter": 1.96, "slope_cm-1_per_GPa": 6.7, "kinetic_energy_and_motion": "S 86%; turns GeS₄ groups"}, {"frequency_cm-1": 206, "symmetry": "B1", "allowed_in": "Raman and infrared", "gruneisen_parameter": 2.09, "slope_cm-1_per_GPa": 7.4, "kinetic_energy_and_motion": "S 88%; turns GeS₄ groups"}, {"frequency_cm-1": 211, "symmetry": "A1", "allowed_in": "Raman and infrared", "gruneisen_parameter": 1.71, "slope_cm-1_per_GPa": 6.2, "kinetic_energy_and_motion": "S 81%; turns GeS₄ groups"}, {"frequency_cm-1": 212, "symmetry": "B1", "allowed_in": "Raman and infrared", "gruneisen_parameter": 1.45, "slope_cm-1_per_GPa": 5.3, "kinetic_energy_and_motion": "S 75%, Ge 17%; bends GeS₄ groups"}, {"frequency_cm-1": 212, "symmetry": "A2", "allowed_in": "Raman", "gruneisen_parameter": 1.72, "slope_cm-1_per_GPa": 6.2, "kinetic_energy_and_motion": "S 88%; turns GeS₄ groups"}, {"frequency_cm-1": 215, "symmetry": "A2", "allowed_in": "Raman", "gruneisen_parameter": 1.71, "slope_cm-1_per_GPa": 6.3, "kinetic_energy_and_motion": "S 83%; turns GeS₄ groups"}, {"frequency_cm-1": 215, "symmetry": "B2", "allowed_in": "Raman and infrared", "gruneisen_parameter": 1.93, "slope_cm-1_per_GPa": 7.1, "kinetic_energy_and_motion": "S 86%; stretches Ag–S"}, {"frequency_cm-1": 221, "symmetry": "A1", "allowed_in": "Raman and infrared", "gruneisen_parameter": 1.7, "slope_cm-1_per_GPa": 6.4, "kinetic_energy_and_motion": "S 85%; stretches Ag–S"}, {"frequency_cm-1": 227, "symmetry": "B1", "allowed_in": "Raman and infrared", "gruneisen_parameter": 1.69, "slope_cm-1_per_GPa": 6.6, "kinetic_energy_and_motion": "S 91%; stretches Ag–S"}, {"frequency_cm-1": 227, "symmetry": "B2", "allowed_in": "Raman and infrared", "gruneisen_parameter": 1.57, "slope_cm-1_per_GPa": 6.1, "kinetic_energy_and_motion": "S 91%; bends GeS₄ groups"}, {"frequency_cm-1": 231, "symmetry": "A1", "allowed_in": "Raman and infrared", "gruneisen_parameter": 1.65, "slope_cm-1_per_GPa": 6.6, "kinetic_energy_and_motion": "S 97%; bends GeS₄ groups"}, {"frequency_cm-1": 233, "symmetry": "A2", "allowed_in": "Raman", "gruneisen_parameter": 1.66, "slope_cm-1_per_GPa": 6.6, "kinetic_energy_and_motion": "S 96%; bends GeS₄ groups"}, {"frequency_cm-1": 234, "symmetry": "B2", "allowed_in": "Raman and infrared", "gruneisen_parameter": 1.61, "slope_cm-1_per_GPa": 6.5, "kinetic_energy_and_motion": "S 92%; stretches Ag–S"}, {"frequency_cm-1": 234, "symmetry": "B1", "allowed_in": "Raman and infrared", "gruneisen_parameter": 1.69, "slope_cm-1_per_GPa": 6.8, "kinetic_energy_and_motion": "S 91%; bends GeS₄ groups"}, {"frequency_cm-1": 247, "symmetry": "B1", "allowed_in": "Raman and infrared", "gruneisen_parameter": 1.53, "slope_cm-1_per_GPa": 6.5, "kinetic_energy_and_motion": "S 89%; stretches Cd–S and Ag–S"}, {"frequency_cm-1": 249, "symmetry": "B2", "allowed_in": "Raman and infrared", "gruneisen_parameter": 1.31, "slope_cm-1_per_GPa": 5.6, "kinetic_energy_and_motion": "S 85%; bends GeS₄ groups"}, {"frequency_cm-1": 250, "symmetry": "A2", "allowed_in": "Raman", "gruneisen_parameter": 1.51, "slope_cm-1_per_GPa": 6.5, "kinetic_energy_and_motion": "S 83%; stretches Cd–S and Ag–S"}, {"frequency_cm-1": 250, "symmetry": "A1", "allowed_in": "Raman and infrared", "gruneisen_parameter": 1.51, "slope_cm-1_per_GPa": 6.5, "kinetic_energy_and_motion": "S 86%; stretches Cd–S and Ag–S"}, {"frequency_cm-1": 252, "symmetry": "B2", "allowed_in": "Raman and infrared", "gruneisen_parameter": 1.5, "slope_cm-1_per_GPa": 6.5, "kinetic_energy_and_motion": "S 96%; turns GeS₄ groups"}, {"frequency_cm-1": 254, "symmetry": "B1", "allowed_in": "Raman and infrared", "gruneisen_parameter": 1.41, "slope_cm-1_per_GPa": 6.2, "kinetic_energy_and_motion": "S 87%; stretches Cd–S"}, {"frequency_cm-1": 260, "symmetry": "A1", "allowed_in": "Raman and infrared", "gruneisen_parameter": 1.48, "slope_cm-1_per_GPa": 6.6, "kinetic_energy_and_motion": "S 88%; bends GeS₄ groups"}, {"frequency_cm-1": 263, "symmetry": "A2", "allowed_in": "Raman", "gruneisen_parameter": 1.4, "slope_cm-1_per_GPa": 6.3, "kinetic_energy_and_motion": "S 91%; bends GeS₄ groups"}, {"frequency_cm-1": 271, "symmetry": "A1", "allowed_in": "Raman and infrared", "gruneisen_parameter": 1.37, "slope_cm-1_per_GPa": 6.4, "kinetic_energy_and_motion": "S 88%; bends GeS₄ groups"}, {"frequency_cm-1": 274, "symmetry": "A2", "allowed_in": "Raman", "gruneisen_parameter": 1.36, "slope_cm-1_per_GPa": 6.4, "kinetic_energy_and_motion": "S 87%; bends GeS₄ groups"}, {"frequency_cm-1": 276, "symmetry": "B2", "allowed_in": "Raman and infrared", "gruneisen_parameter": 1.25, "slope_cm-1_per_GPa": 5.9, "kinetic_energy_and_motion": "S 83%; bends GeS₄ groups"}, {"frequency_cm-1": 276, "symmetry": "B1", "allowed_in": "Raman and infrared", "gruneisen_parameter": 1.23, "slope_cm-1_per_GPa": 5.8, "kinetic_energy_and_motion": "S 88%; bends GeS₄ groups"}, {"frequency_cm-1": 283, "symmetry": "B1", "allowed_in": "Raman and infrared", "gruneisen_parameter": 1.32, "slope_cm-1_per_GPa": 6.4, "kinetic_energy_and_motion": "S 91%; bends GeS₄ groups"}, {"frequency_cm-1": 289, "symmetry": "B2", "allowed_in": "Raman and infrared", "gruneisen_parameter": 1.35, "slope_cm-1_per_GPa": 6.7, "kinetic_energy_and_motion": "S 88%; bends GeS₄ groups"}, {"frequency_cm-1": 289, "symmetry": "A1", "allowed_in": "Raman and infrared", "gruneisen_parameter": 1.14, "slope_cm-1_per_GPa": 5.7, "kinetic_energy_and_motion": "S 88%; bends GeS₄ groups"}, {"frequency_cm-1": 296, "symmetry": "A2", "allowed_in": "Raman", "gruneisen_parameter": 1.16, "slope_cm-1_per_GPa": 5.9, "kinetic_energy_and_motion": "S 88%; bends GeS₄ groups"}, {"frequency_cm-1": 355, "symmetry": "B1", "allowed_in": "Raman and infrared", "gruneisen_parameter": 1.02, "slope_cm-1_per_GPa": 6.2, "kinetic_energy_and_motion": "S 98%; stretches Ge–S symmetrically"}, {"frequency_cm-1": 355, "symmetry": "A2", "allowed_in": "Raman", "gruneisen_parameter": 1.0, "slope_cm-1_per_GPa": 6.1, "kinetic_energy_and_motion": "S 99%; stretches Ge–S symmetrically"}, {"frequency_cm-1": 355, "symmetry": "B2", "allowed_in": "Raman and infrared", "gruneisen_parameter": 1.03, "slope_cm-1_per_GPa": 6.2, "kinetic_energy_and_motion": "S 96%; stretches Ge–S symmetrically"}, {"frequency_cm-1": 356, "symmetry": "A1", "allowed_in": "Raman and infrared", "gruneisen_parameter": 1.0, "slope_cm-1_per_GPa": 6.1, "kinetic_energy_and_motion": "S 97%; stretches Ge–S symmetrically"}, {"frequency_cm-1": 362, "symmetry": "A1", "allowed_in": "Raman and infrared", "gruneisen_parameter": 1.24, "slope_cm-1_per_GPa": 7.7, "kinetic_energy_and_motion": "S 72%, Ge 28%; stretches Ge–S antisymmetrically"}, {"frequency_cm-1": 364, "symmetry": "B2", "allowed_in": "Raman and infrared", "gruneisen_parameter": 1.19, "slope_cm-1_per_GPa": 7.5, "kinetic_energy_and_motion": "S 71%, Ge 29%; stretches Ge–S antisymmetrically"}, {"frequency_cm-1": 369, "symmetry": "A1", "allowed_in": "Raman and infrared", "gruneisen_parameter": 1.15, "slope_cm-1_per_GPa": 7.3, "kinetic_energy_and_motion": "S 70%, Ge 30%; stretches Ge–S antisymmetrically"}, {"frequency_cm-1": 371, "symmetry": "B1", "allowed_in": "Raman and infrared", "gruneisen_parameter": 1.14, "slope_cm-1_per_GPa": 7.3, "kinetic_energy_and_motion": "S 69%, Ge 31%; stretches Ge–S antisymmetrically"}, {"frequency_cm-1": 371, "symmetry": "A2", "allowed_in": "Raman", "gruneisen_parameter": 1.15, "slope_cm-1_per_GPa": 7.3, "kinetic_energy_and_motion": "S 71%, Ge 29%; stretches Ge–S antisymmetrically"}, {"frequency_cm-1": 374, "symmetry": "B2", "allowed_in": "Raman and infrared", "gruneisen_parameter": 1.16, "slope_cm-1_per_GPa": 7.5, "kinetic_energy_and_motion": "S 73%, Ge 27%; stretches Ge–S antisymmetrically"}, {"frequency_cm-1": 375, "symmetry": "A2", "allowed_in": "Raman", "gruneisen_parameter": 1.09, "slope_cm-1_per_GPa": 7.0, "kinetic_energy_and_motion": "S 68%, Ge 32%; stretches Ge–S antisymmetrically"}, {"frequency_cm-1": 377, "symmetry": "A1", "allowed_in": "Raman and infrared", "gruneisen_parameter": 1.19, "slope_cm-1_per_GPa": 7.7, "kinetic_energy_and_motion": "S 74%, Ge 26%; stretches Ge–S antisymmetrically"}, {"frequency_cm-1": 378, "symmetry": "B1", "allowed_in": "Raman and infrared", "gruneisen_parameter": 1.09, "slope_cm-1_per_GPa": 7.0, "kinetic_energy_and_motion": "S 69%, Ge 31%; stretches Ge–S antisymmetrically"}, {"frequency_cm-1": 380, "symmetry": "A2", "allowed_in": "Raman", "gruneisen_parameter": 1.17, "slope_cm-1_per_GPa": 7.6, "kinetic_energy_and_motion": "S 73%, Ge 27%; stretches Ge–S antisymmetrically"}, {"frequency_cm-1": 383, "symmetry": "B1", "allowed_in": "Raman and infrared", "gruneisen_parameter": 1.13, "slope_cm-1_per_GPa": 7.4, "kinetic_energy_and_motion": "S 69%, Ge 31%; stretches Ge–S antisymmetrically"}, {"frequency_cm-1": 398, "symmetry": "B2", "allowed_in": "Raman and infrared", "gruneisen_parameter": 0.99, "slope_cm-1_per_GPa": 6.7, "kinetic_energy_and_motion": "S 68%, Ge 32%; stretches Ge–S antisymmetrically"}], "bulk_modulus_GPa": 58, "percent_change_of_axes_for_1_percent_of_volume": {"a": 0.3, "b": 0.43, "c": 0.27}}, "ground_state": {"method": "r²SCAN", "program": "dft", "energy_above_hull_meV_per_atom": 0, "magnetic_order": "none"}, "notes_on_the_results": {"notes": ["A separate calculation of its harmonic spectrum, by frozen waves, found no imaginary mode at its own wavevectors."]}, "run_times": {"this_property": ["r²SCAN relaxation in a fixed cell, 6 runs (32 atoms, 60 k-points): from 59 s (2 steps) to 2.0 min (5 steps) on 16 vCPUs (AMD EPYC), summing to 8.9 min.", "r²SCAN DFPT Γ-point phonons with their ground state, 4 runs (32 atoms): from 9.5 min (36 k-points) to 22 min (120 k-points) on 16 vCPUs (Intel Xeon), summing to 70 min.", "Together these used 21 vCPU-hours."]}}